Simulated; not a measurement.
{"formula": "C17H14ClNO5", "space_group": "P-1", "property": "electric field gradients and quadrupole couplings", "method": {"name": "r²SCAN+rVV10", "program": "dft", "known_error": "In our tests on 74 crystals, 83 quadrupole couplings of various elements lay typically 10% from the measured ones, and within 25% four times in five, though small ones can be far off."}, "notes": ["The gradients are for atoms at rest. Vzz is the tensor's principal value of largest size. A coupling is the size of eQVzz/h, for the isotope's tabulated quadrupole moment Q (Stone, IAEA, INDC(NDS)-0833, 2021). A site's number counts its element's sites in the structure's order.", "Our tests had no ²H, and no ¹⁴N in a molecule. Where water or a CH₃, NH₃ or NH₄ group turns, a measured coupling is an average, and can be far smaller.", "The remaining notes are on the crystal's structure and ground state.", "In a crystal of molecules, the gap in r²SCAN+rVV10 was typically 35 to 45% narrower than by G₀W₀ in our tests."], "structure": {"cell": {"a": 7.097, "b": 11.039, "c": 11.622, "alpha": 64.95, "beta": 88.33, "gamma": 70.48}, "sites": [["C", "2i", 0.0024, 0.2138, 0.0192], ["C", "2i", 0.094, 0.8379, 0.1492], ["C", "2i", 0.1081, 0.1091, 0.8363], ["C", "2i", 0.1429, 0.7854, 0.0587], ["C", "2i", 0.164, 0.053, 0.7386], ["C", "2i", 0.191, 0.5046, 0.726], ["C", "2i", 0.2036, 0.1614, 0.0027], ["C", "2i", 0.204, 0.6504, 0.669], ["C", "2i", 0.2254, 0.454, 0.6387], ["C", "2i", 0.2366, 0.148, 0.5225], ["C", "2i", 0.2413, 0.0302, 0.5073], ["C", "2i", 0.2563, 0.111, 0.9109], ["C", "2i", 0.2599, 0.5654, 0.5194], ["C", "2i", 0.2681, 0.2653, 0.42], ["C", "2i", 0.2796, 0.0259, 0.3887], ["C", "2i", 0.2987, 0.2602, 0.3069], ["C", "2i", 0.3242, 0.3762, 0.19], ["H", "2i", 0.0408, 0.7494, 0.9076], ["H", "2i", 0.0415, 0.0285, 0.7098], ["H", "2i", 0.159, 0.4541, 0.8229], ["H", "2i", 0.2105, 0.8381, 0.2071], ["H", "2i", 0.2129, 0.4068, 0.1101], ["H", "2i", 0.2179, 0.9383, 0.5823], ["H", "2i", 0.2283, 0.3524, 0.6464], ["H", "2i", 0.2645, 0.359, 0.4305], ["H", "2i", 0.2662, 0.7716, 0.4808], ["H", "2i", 0.3188, 0.1582, 0.0641], ["H", "2i", 0.3021, 0.9583, 0.7729], ["H", "2i", 0.3053, 0.469, 0.2071], ["H", "2i", 0.4131, 0.0722, 0.897], ["H", "2i", 0.4737, 0.3414, 0.162], ["O", "2i", 0.1804, 0.7301, 0.7198], ["O", "2i", 0.2008, 0.1656, 0.6285], ["O", "2i", 0.2904, 0.5611, 0.4176], ["O", "2i", 0.293, 0.9278, 0.361], ["O", "2i", 0.306, 0.1445, 0.2905], ["N", "2i", 0.2475, 0.6788, 0.5458], ["Cl", "2i", 0.3957, 0.7195, 0.0407]], "relaxed_in": "r²SCAN+rVV10", "starting_structure": "a measured one from the Crystallography Open Database"}, "values": {"sites": {"C1": {"Vzz_1e21_V_per_m2": 2.69, "asymmetry": 0.26}, "C2": {"Vzz_1e21_V_per_m2": 2.8, "asymmetry": 0.2}, "C3": {"Vzz_1e21_V_per_m2": 2.45, "asymmetry": 0.47}, "C4": {"Vzz_1e21_V_per_m2": -3.66, "asymmetry": 0.75}, "C5": {"Vzz_1e21_V_per_m2": 4.86, "asymmetry": 0.21}, "C6": {"Vzz_1e21_V_per_m2": 3.06, "asymmetry": 0.64}, "C7": {"Vzz_1e21_V_per_m2": 3.04, "asymmetry": 0.08}, "C8": {"Vzz_1e21_V_per_m2": 3.7, "asymmetry": 0.54}, "C9": {"Vzz_1e21_V_per_m2": 3.34, "asymmetry": 0.58}, "C10": {"Vzz_1e21_V_per_m2": -3.97, "asymmetry": 0.41}, "C11": {"Vzz_1e21_V_per_m2": -0.77, "asymmetry": 0.14}, "C12": {"Vzz_1e21_V_per_m2": 2.84, "asymmetry": 0.13}, "C13": {"Vzz_1e21_V_per_m2": 3.65, "asymmetry": 0.59}, "C14": {"Vzz_1e21_V_per_m2": 1.39, "asymmetry": 0.63}, "C15": {"Vzz_1e21_V_per_m2": -3.72, "asymmetry": 0.18}, "C16": {"Vzz_1e21_V_per_m2": -4.17, "asymmetry": 0.02}, "C17": {"Vzz_1e21_V_per_m2": 1.04, "asymmetry": 0.57}, "H1": {"Vzz_1e21_V_per_m2": 2.77, "asymmetry": 0.06, "isotope": "2H", "quadrupole_coupling_size_MHz": 0.191, "highest_NQR_line_MHz": 0.146}, "H2": {"Vzz_1e21_V_per_m2": 2.59, "asymmetry": 0.07, "isotope": "2H", "quadrupole_coupling_size_MHz": 0.179, "highest_NQR_line_MHz": 0.137}, "H3": {"Vzz_1e21_V_per_m2": 2.93, "asymmetry": 0.03, "isotope": "2H", "quadrupole_coupling_size_MHz": 0.202, "highest_NQR_line_MHz": 0.153}, "H4": {"Vzz_1e21_V_per_m2": 2.81, "asymmetry": 0.08, "isotope": "2H", "quadrupole_coupling_size_MHz": 0.194, "highest_NQR_line_MHz": 0.15}, "H5": {"Vzz_1e21_V_per_m2": 2.79, "asymmetry": 0.03, "isotope": "2H", "quadrupole_coupling_size_MHz": 0.193, "highest_NQR_line_MHz": 0.146}, "H6": {"Vzz_1e21_V_per_m2": 2.75, "asymmetry": 0.13, "isotope": "2H", "quadrupole_coupling_size_MHz": 0.19, "highest_NQR_line_MHz": 0.148}, "H7": {"Vzz_1e21_V_per_m2": 2.81, "asymmetry": 0.04, "isotope": "2H", "quadrupole_coupling_size_MHz": 0.194, "highest_NQR_line_MHz": 0.147}, "H8": {"Vzz_1e21_V_per_m2": 2.74, "asymmetry": 0.1, "isotope": "2H", "quadrupole_coupling_size_MHz": 0.189, "highest_NQR_line_MHz": 0.147}, "H9": {"Vzz_1e21_V_per_m2": 2.65, "asymmetry": 0.19, "isotope": "2H", "quadrupole_coupling_size_MHz": 0.183, "highest_NQR_line_MHz": 0.146}, "H10": {"Vzz_1e21_V_per_m2": 2.88, "asymmetry": 0.06, "isotope": "2H", "quadrupole_coupling_size_MHz": 0.199, "highest_NQR_line_MHz": 0.152}, "H11": {"Vzz_1e21_V_per_m2": 2.64, "asymmetry": 0.06, "isotope": "2H", "quadrupole_coupling_size_MHz": 0.182, "highest_NQR_line_MHz": 0.14}, "H12": {"Vzz_1e21_V_per_m2": 2.78, "asymmetry": 0.04, "isotope": "2H", "quadrupole_coupling_size_MHz": 0.192, "highest_NQR_line_MHz": 0.146}, "H13": {"Vzz_1e21_V_per_m2": 2.85, "asymmetry": 0.07, "isotope": "2H", "quadrupole_coupling_size_MHz": 0.197, "highest_NQR_line_MHz": 0.151}, "H14": {"Vzz_1e21_V_per_m2": 2.73, "asymmetry": 0.03, "isotope": "2H", "quadrupole_coupling_size_MHz": 0.189, "highest_NQR_line_MHz": 0.143}, "O1": {"Vzz_1e21_V_per_m2": -16.1, "asymmetry": 0.06, "isotope": "17O", "quadrupole_coupling_size_MHz": 9.95, "highest_NQR_line_MHz": 2.98}, "O2": {"Vzz_1e21_V_per_m2": 16.2, "asymmetry": 0.52, "isotope": "17O", "quadrupole_coupling_size_MHz": 10.0, "highest_NQR_line_MHz": 2.87}, "O3": {"Vzz_1e21_V_per_m2": -16.4, "asymmetry": 0.12, "isotope": "17O", "quadrupole_coupling_size_MHz": 10.1, "highest_NQR_line_MHz": 3.04}, "O4": {"Vzz_1e21_V_per_m2": -12.3, "asymmetry": 0.55, "isotope": "17O", "quadrupole_coupling_size_MHz": 7.59, "highest_NQR_line_MHz": 2.16}, "O5": {"Vzz_1e21_V_per_m2": 14.5, "asymmetry": 0.05, "isotope": "17O", "quadrupole_coupling_size_MHz": 8.97, "highest_NQR_line_MHz": 2.69}, "N": {"Vzz_1e21_V_per_m2": -6.17, "asymmetry": 0.24, "isotope": "14N", "quadrupole_coupling_size_MHz": 3.05, "highest_NQR_line_MHz": 2.47}, "Cl": {"Vzz_1e21_V_per_m2": 34.2, "asymmetry": 0.13, "Vzz_axis": "towards a neighbouring C", "isotope": "35Cl", "quadrupole_coupling_size_MHz": 67.6, "highest_NQR_line_MHz": 33.9}}}, "ground_state": {"method": "r²SCAN+rVV10", "program": "dft", "energy_above_hull_meV_per_atom": 272, "magnetic_order": "none"}, "notes_on_the_results": {"notes": ["By Löwdin's projections, Cl's p orbital along the axis of Vzz holds 1.29 electrons, and the two across it 1.94 each on average. These counts move charge from anions to cations, so they compare only between sites with like neighbours, and to about 0.03 electron. In our tests such counts followed large changes of a gradient, but not always those of about 10%."]}, "run_times": {"this_property": ["r²SCAN+rVV10 single point with electric field gradients (76 atoms, 60 k-points): 50 s on 16 vCPUs (Intel Xeon).", "r²SCAN+rVV10 single point (76 atoms, 60 k-points): 1.7 min on 16 vCPUs (Intel Xeon).", "Together these used 41 vCPU-minutes."]}}